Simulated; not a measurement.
{"formula": "Cr2FeIr", "space_group": "Immm", "property": "relaxed structure and formation energy", "method": {"name": "r²SCAN", "program": "dft", "known_error": "On magnetic metals in our tests, it missed measured formation enthalpies by 0.08 eV per atom and volumes by 2% on average. Its competing phases and elements may have used any of our builds. Put on one zero, their energies agreed within 0.13 meV per atom in nine of ten, but about one magnetic run in fifty ended in another state."}, "notes": ["A learned potential took the relaxation's first steps, and DFT finished it. No distortion of lower symmetry was looked for, except any that an order of spins or orbitals brings, so the crystal may be unstable against one.", "The values with spin–orbit coupling rest on a further run, with no atom moved and the spins started along c. All the others leave it out.", "The hull is built from a list of measured and predicted phases of these elements, in the same method. Most of those were relaxed by a learned potential and then loosely by DFT, which in a few left the potential's cell as it was.", "In our tests the cohesive energies of 22 transition metals missed by 0.4 eV per atom on average, and a compound carries its elements' errors in proportion.", "The states at the Fermi level are averaged over about 0.1 eV.", "The formation energy is relative to antiferromagnetic bcc Cr, ferromagnetic bcc Fe and fcc Ir.", "Our list of phases has no other structure of this formula, so none was compared.", "r²SCAN puts the magnetic metals Cr, Fe and Co too low in energy beside many of their compounds, so one that has been made can seem unstable, most of all where that element is among its competing phases. In our tests, the formation energies of CoSb, Co₂P, Zr₂Co, HfCo₂, FeGe, FeSi and Cr₃Si lay about 0.1 to 0.2 eV per atom above measured ones, but those of Pt's alloys with Cr or Fe (CrPt₃, FePt, FePt₃ and Fe₃Pt) lay about as far below.", "r²SCAN can give a metal moments that are too large, or that the real one lacks, and can choose the wrong order.", "r²SCAN's large moments on Cr made several metals' volumes over 5% too large in our tests."], "structure": {"cell": {"a": 3.545, "b": 3.777, "c": 7.945}, "sites": [["Cr", "4i", 0, 0, 0.2439], ["Fe", "2b", 0, 0.5, 0.5], ["Ir", "2d", 0.5, 0, 0.5]], "relaxed_in": "r²SCAN", "before_relaxation": {"source": "a calculated one from the Alexandria database", "space_group": "I4/mmm", "cell": {"a": 3.648, "c": 7.356}, "sites": [["Cr", "4d", 0, 0.5, 0.25], ["Fe", "2a", 0, 0, 0], ["Ir", "2b", 0, 0, 0.5]]}}, "values": {"formation_energy_eV_per_atom": -0.037, "energy_above_hull_meV_per_atom": 101, "cohesive_energy_eV_per_atom": 4.73, "band_gap_eV": 0.0, "states_at_fermi_level_per_eV_per_atom": 0.74, "unenhanced_sommerfeld_coefficient_mJ_per_K2_per_mol_of_atoms": 1.75, "density_g_per_cm3": 10.99, "volume_Å3_per_atom": 13.3, "magnetic_order": "antiferromagnetic", "kind_of_order_is_decided_in_this_method": true, "net_moment_μB_per_formula_unit": 0.0, "formation_energy_with_spin_orbit_eV_per_atom": -0.036, "band_gap_with_spin_orbit_eV": 0.0, "states_at_fermi_level_with_spin_orbit_per_eV_per_atom": 0.75, "dimensions_of_bonding": 3, "is_polar": false, "nearest_neighbours_Å": {"Cr–Cr": 2.59, "Fe–Ir": 2.59}, "neighbours": {"Cr": "4 Cr at 2.59 Å, 4 Fe (2 at 2.63 and 2 at 2.78 Å) and 4 Ir (2 at 2.70 and 2 at 2.71 Å) [cuboctahedron]", "Fe": "4 Ir at 2.59 Å and 8 Cr (4 at 2.63 and 4 at 2.78 Å) [cuboctahedron]", "Ir": "4 Fe at 2.59 Å and 8 Cr (4 at 2.70 and 4 at 2.71 Å) [cuboctahedron]"}, "shortest_distances_of_other_pairs_Å": {"Fe–Fe": 3.55, "Ir–Ir": 3.55}, "lowest_mixture_of_other_formulas": [{"formula": "CrIr", "space_group": "Pmma", "share_of_atoms": 0.333, "formation_energy_eV_per_atom": -0.249, "structure_is_by_analogy": true}, {"formula": "Fe3Ir", "space_group": "P4/mmm", "share_of_atoms": 0.333, "formation_energy_eV_per_atom": -0.164, "structure_is_by_analogy": true}, {"formula": "Cr", "share_of_atoms": 0.333}], "energy_above_that_mixture_meV_per_atom": 101}, "notes_on_the_results": {"notes": ["The crystal's relaxation began in space group I4/mmm with 4 atoms in the primitive cell, and didn't keep that symmetry."]}, "run_times": {"relaxation_and_ground_state": ["The learned potential PET-OMat, first guess at the structure, which DFT may not use (4 atoms): 7 s on 4 vCPUs (Intel Xeon).", "r²SCAN single point, 2 runs (4 atoms, spin-polarised): 55 s (200 k-points) and 1.7 min (864 k-points, light settings) on 4 vCPUs (AMD EPYC).", "r²SCAN relaxation (4 atoms, 800 k-points, spin-polarised, 7 steps): 20 s on 4 vCPUs (AMD EPYC).", "r²SCAN relaxation, 5 runs (spin-polarised): from 10 s (8 atoms, 360 k-points, 5 steps) to 17 s (8 atoms, 384 k-points, 10 steps) on 16 vCPUs (AMD EPYC), summing to 64 s.", "r²SCAN single point, 19 runs (light settings): from 6 s (4 atoms, 800 k-points) to 42 s (8 atoms, 432 k-points, spin-polarised) on 4 vCPUs (AMD EPYC), summing to 4.5 min.", "r²SCAN single point, 5 runs (8 atoms, spin-polarised): from 8 s (432 k-points, light settings) to 11 s (784 k-points) on 16 vCPUs (AMD EPYC), summing to 50 s.", "r²SCAN single point with band energies (8 atoms, 784 k-points, bands at 342 k-points, spin-polarised): 19 s on 16 vCPUs (AMD EPYC).", "r²SCAN single point with density of states (8 atoms, 160 k-points, 1,280-point k-mesh for the density of states, spin-polarised): 12 s on 16 vCPUs (AMD EPYC).", "r²SCAN+SOC single point with density of states (8 atoms, 160 k-points, 1,280-point k-mesh for the density of states): 36 s on 16 vCPUs (AMD EPYC).", "Together these used 78 vCPU-minutes."]}}